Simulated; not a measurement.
{"formula": "C19H16ClRh", "space_group": "C2", "property": "refractive index and optical absorption", "method": {"name": "r²SCAN+rVV10 by independent particles, moved to HSE06's gap, without excitons, local fields, phonons or spin–orbit coupling", "program": "dft", "known_error": "In our tests on three crystals of molecules or rare-gas atoms the refractive index was 6 to 9% too high, partly because their relaxed cells are denser than the measured ones."}, "notes": ["If this gap lies between the filled and the empty d levels of Rh, excitations within that shell can absorb light far below it.", "The onsets rest on HSE06's gap, which is too narrow in such crystals, and leave out excitons, which lower a real edge and so take back much of that error, or reverse it. In our two tests, that gap lay 0.3 and 0.4 eV above the measured edge of absorption.", "Coordinates of k are in the reciprocal axes of the conventional cell.", "The remaining notes are on the crystal's structure and ground state.", "In a crystal of molecules, the gap in r²SCAN+rVV10 was typically 35 to 45% narrower than by G₀W₀ in our tests."], "caution": "Some of these results are doubtful; see the notes after them.", "values": {"refractive_index_at_long_wavelengths": 1.9, "electronic_permittivity": 3.62, "refractive_index_at_589_nm": 1.99, "refractive_index_at_589_nm_by_polarisation": {"along a": 1.89, "along b": 1.97, "perpendicular to the ab plane": 2.11}, "birefringence_at_long_wavelengths": 0.169, "birefringence_at_589_nm": 0.213, "abbe_number": 11, "onset_of_direct_absorption_at_1_per_μm_eV": 3.08, "onset_above_band_gap_eV": 0.02, "onset_of_direct_absorption_at_10_per_μm_eV": 3.08, "direct_absorption_at_589_nm_per_μm": 0, "efficiency_of_an_ideal_solar_cell_0.5_μm_thick_by_direct_absorption_percent": 2.1}, "structure": {"cell": {"a": 16.885, "b": 7.909, "c": 11.522, "beta": 105.76}, "sites": [["Rh", "4c", 0.0865, 0.0006, 0.0691], ["C", "4c", 0.0274, 0.4765, 0.7748], ["C", "4c", 0.0331, 0.3896, 0.6726], ["C", "4c", 0.069, 0.4186, 0.8889], ["C", "4c", 0.0818, 0.2451, 0.6848], ["C", "4c", 0.1077, 0.7967, 0.4844], ["C", "4c", 0.1145, 0.9241, 0.4048], ["C", "4c", 0.1164, 0.2705, 0.903], ["C", "4c", 0.1215, 0.1809, 0.2074], ["C", "4c", 0.1228, 0.1864, 0.7987], ["C", "4c", 0.1496, 0.6444, 0.4864], ["C", "4c", 0.1555, 0.2018, 0.0228], ["C", "4c", 0.164, 0.9022, 0.3258], ["C", "4c", 0.1679, 0.2991, 0.1429], ["C", "4c", 0.1707, 0.0344, 0.2401], ["C", "4c", 0.1985, 0.6208, 0.4081], ["C", "4c", 0.2041, 0.0529, 0.0539], ["C", "4c", 0.2058, 0.7486, 0.329], ["C", "4c", 0.2459, 0.0635, 0.1899], ["C", "4c", 0.2419, 0.7554, 0.793], ["H", "4c", 0.0103, 0.5891, 0.2345], ["H", "4c", -0.001, 0.4351, 0.5846], ["H", "4c", 0.0635, 0.4884, 0.9672], ["H", "4c", 0.0706, 0.8163, 0.5468], ["H", "4c", 0.0719, 0.2214, 0.2438], ["H", "4c", 0.0815, 0.0421, 0.4032], ["H", "4c", 0.0881, 0.1778, 0.6056], ["H", "4c", 0.1449, 0.5456, 0.5495], ["H", "4c", 0.1497, 0.4315, 0.137], ["H", "4c", 0.1592, 0.0721, 0.8073], ["H", "4c", 0.1976, 0.8032, 0.8389], ["H", "4c", 0.2011, 0.4822, 0.7756], ["H", "4c", 0.2314, 0.5027, 0.4097], ["H", "4c", 0.226, 0.9722, 0.9933], ["H", "4c", 0.2241, 0.793, 0.6982], ["H", "4c", 0.2435, 0.7294, 0.2676], ["Cl", "4c", 0.0277, 0.8731, 0.8774]], "relaxed_in": "r²SCAN+rVV10", "starting_structure": "a measured one from the Crystallography Open Database"}, "ground_state": {"method": "r²SCAN+rVV10", "program": "dft", "energy_above_hull_meV_per_atom": 174, "magnetic_order": "none"}, "notes_on_the_results": {"notes": ["Every transition is moved up by 0.95 eV, which makes the least direct gap 3.08 eV, as in HSE06. That is also its band gap, to within 0.02 eV.", "The transition across r²SCAN+rVV10's least direct gap, at the zone-boundary point k = (1, 0, −0.5), is weak: its Kane energy 2|p|²/m is 0.26 eV, as a mean over polarisations. The first transition at that point whose mean Kane energy is 1 eV or more lies 0.88 eV higher. But absorption is strong just above that gap, so the transition across the least direct gap doesn't describe the edge.", "Some polarisation reaches 1 per μm at 3.08 eV, but from 3.22 to 3.48 eV none does, and only at 3.72 eV do they all. The first polarisation lies at 46° from a and the last at 41° from a, 4° apart. In between, the strongest absorption falls back to 0.00 per μm, at 3.32 eV.", "Up to 10 eV, the mean ε₂, smoothed by 0.1 eV, has peaks of 3.4 at 4.0 eV, 2.7 at 4.4 eV, 3.7 at 5.4 eV and 4.2 at 6.0 eV.", "Sunlight (AM1.5G) offers 1.5 mA/cm² above the band gap of 3.06 eV, of which a film 500 nm thick on a mirror, with no reflection at its front, absorbs 0.8. With only the radiative loss of a perfect absorber with that gap, a film's efficiency would be 2.1%.", "A weaker band lies below the main absorption, and the onset at 1 per μm may be either's."]}, "run_times": {"this_property": ["HSE06 single point with band energies (74 atoms, 15 k-points, bands at 7 k-points): 85 s on 32 vCPUs (Intel Xeon).", "r²SCAN+rVV10 single point with independent-particle optics (74 atoms, 30 k-points, 305 bands, k·p interpolation between the k-points): 88 s on 16 vCPUs (Intel Xeon).", "r²SCAN+rVV10 single point with independent-particle optics (74 atoms, 30 k-points, 1 k-point for the optics, 106 empty bands): 75 s on 16 vCPUs (Intel Xeon).", "Together these used 89 vCPU-minutes."]}}